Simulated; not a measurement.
{"material": "amorphous Hf₈₇Y₁₃ oxide", "family": "amorphous high-κ oxides", "design": {"base": "Hf", "second": "Y", "second_percent": 13, "third": null, "third_percent": 0, "fourth": null, "fourth_percent": 0, "nitrogen": 0}, "nominal_atomic_percent": {"Hf": 29.64, "O": 65.93, "Y": 4.43}, "method": "One cell of this glass, which learned potentials quenched from the melt and DFT then relaxed. One cell's values scatter about the glass's. Springs kept the hot anions from pairing. So fast a quench leaves more disorder than a real glass has, and the composition may really crystallise or unmix. VASP then calculated the cells in r²SCAN+rVV10 at one k-point, without spin. A cell counts as relaxed if no force is over 0.15 eV/Å. A learned potential proposes how the ions follow a strain or a field, and directions in which it slides are pinned. That can leave one cell's modulus a fifth too high. The moduli are Voigt's averages, an upper bound. Neighbours are counted within 1.32 times the cation's usual distance to its three nearest anions, and their means are over the cations. The mean bond length averages each kind of bond's median. The formation energy is from the elements' crystals and molecules, whose runs had their own cutoff and k-meshes, with no correction. The electrons' responses are plain r²SCAN's. The spectrum is of independent electrons on a finer mesh, with the empty bands raised by HSE06's shift. Tauc's line is fitted where α is 30,000 to 200,000 per cm, and no gap is given where it ends well below the cells' lowest transitions. The index is at 633 nm, from ε∞ in a finite field, with that spectrum's dispersion.", "check_against_measurements": {"summary": "Against measurements on dense films and bulk glasses of oxides and oxynitrides, this method's mean error, and its root-mean-square error in a change, were: density 1% low and 5% (45 cases); Young's modulus 18% low and 21% (29 cases); index 1% high and 3% (34 cases); dielectric constant κ 3% low and 37% (76 cases); Tauc gap 13% low and 23% (31 cases, and 1 with no value). Over amorphous materials of all sorts, they were 1% high and 2% for 50 bond lengths, and 1% high and 13% for 53 coordination numbers. No formation energy or thermal conductivity was compared.", "properties": {"density": {"bar": "met", "least_change_taken_as_resolved": "12%"}, "Young's modulus": {"bar": "missed, with an error in a change of 21% (23% among films), against a bar of 11% and 64% for predicting no change", "least_change_taken_as_resolved": "26%"}, "refractive index": {"bar": "missed, with an error in a change of 4.1% among films, against a bar of 3.5% and 19% for predicting no change", "least_change_taken_as_resolved": "7%"}, "dielectric constant κ": {"bar": "missed, with an error in a change of 37% (45% among films), against a bar of 15% and 90% for predicting no change", "least_change_taken_as_resolved": "57%"}, "Tauc gap": {"bar": "missed, with an error in a change of 23%, against a bar of 9% and 39% for predicting no change", "least_change_taken_as_resolved": "26%"}, "mean bond length": {"bar": "missed, with an error in a change of 2.7% among films, against a bar of 2% and 22% for predicting no change", "least_change_taken_as_resolved": "4%"}, "mean coordination number": {"bar": "missed, with an error in a change of 13% (15% among films), against a bar of 10% and 69% for predicting no change", "least_change_taken_as_resolved": "17%"}}}, "atoms_in_the_cell": {"Hf": 29, "O": 64, "Y": 4}, "density_g_per_cm3": 9.505, "mean_coordination": 6.667, "mean_bond_length_angstrom": 2.156, "formation_energy_ev_per_atom": -3.786, "static_dielectric_constant": 22.951, "refractive_index": 2.131, "tauc_gap_ev": 5.582, "electronic_dielectric_constant": 4.41, "hse06_gap_between_levels_at_gamma_ev": 5.529, "failures": ["It gave no elastic constants. They came out unstable, which this method's noise can cause."], "structure_from_the_learned_potential": {"cubic_cell_side_angstrom": 10.511, "positions_angstrom": {"Hf": [[4.396, 5.31, 4.875], [6.101, 10.363, 2.63], [1.225, 0.378, 1.292], [4.037, 2.148, 3.734], [1.312, 0.665, 4.674], [4.247, 9.108, 5.132], [6.467, 7.204, 3.276], [4.679, 9.288, 8.429], [1.08, 0.632, 8.552], [8.67, 2.688, 10.255], [9.174, 5.384, 8.429], [6.704, 6.984, 10.424], [1.321, 7.908, 9.3], [6.84, 3.397, 6.963], [6.542, 7.178, 6.809], [3.598, 5.158, 1.213], [4.048, 8.468, 1.141], [1.064, 4.012, 3.306], [3.966, 1.729, 7.244], [6.528, 4.124, 2.595], [9.115, 2.015, 2.893], [9.186, 5.776, 4.638], [1.466, 6.066, 6.442], [1.639, 7.742, 3.3], [9.015, 9.28, 3.164], [7.455, 0.285, 5.882], [4.115, 5.336, 8.2], [9.858, 8.672, 6.623], [9.643, 6.417, 1.333]], "O": [[6.259, 8.201, 1.502], [2.771, 6.724, 4.893], [3.043, 4.092, 3.737], [10.185, 2.047, 1.105], [0.283, 9.889, 10.145], [0.473, 4.55, 7.926], [5.032, 3.349, 8.161], [8.33, 2.029, 6.4], [2.054, 1.394, 10.336], [2.86, 6.892, 1.976], [8.06, 10.296, 1.697], [9.555, 4.663, 10.356], [0.517, 4.709, 5.262], [7.734, 2.852, 1.552], [7.82, 3.703, 8.686], [8.637, 4.695, 6.464], [10.466, 0.287, 2.984], [4.894, 10.327, 0.963], [9.392, 9.869, 5.078], [6.382, 8.83, 9.436], [4.681, 6.603, 0.071], [2.939, 1.754, 5.402], [3.166, 4.785, 6.52], [5.447, 3.529, 4.41], [8.482, 9.813, 7.569], [8.656, 7.679, 0.1], [5.985, 9.228, 6.578], [0.975, 9.223, 7.749], [3.194, 4.565, 9.797], [2.298, 1.496, 2.843], [4.529, 0.726, 8.89], [2.197, 2.29, 8.009], [2.377, 6.605, 8.177], [7.068, 9.088, 4.015], [5.496, 1.814, 2.361], [7.317, 1.27, 9.907], [0.415, 5.929, 3.007], [0.286, 7.35, 5.216], [2.322, 9.326, 1.837], [2.221, 9.352, 4.549], [7.365, 5.699, 1.406], [7.347, 6.373, 8.551], [8.345, 7.32, 5.958], [4.925, 0.319, 4.355], [7.187, 5.427, 4.155], [10.121, 1.966, 8.908], [7.665, 1.066, 3.931], [8.575, 7.21, 3.144], [0.183, 2.378, 4.298], [5.014, 5.715, 2.865], [0.591, 0.855, 6.519], [5.932, 1.584, 6.501], [3.144, 8.793, 9.724], [5.14, 3.887, 1.084], [5.763, 5.212, 6.591], [5.341, 7.22, 5.09], [10.286, 7.04, 7.911], [0.705, 6.657, 0.135], [10.504, 8.285, 2.218], [3.58, 10.092, 6.855], [9.234, 4.069, 3.261], [1.798, 4.142, 1.427], [4.624, 8.659, 3.148], [4.785, 7.259, 7.884]], "Y": [[10.315, 2.923, 6.552], [5.275, 1.848, 0.07], [1.289, 3.534, 9.863], [8.33, 9.818, 9.888]]}}, "structure_relaxed_by_dft": {"cubic_cell_side_angstrom": 10.462, "positions_angstrom": {"Hf": [[4.554, 5.323, 4.873], [6.126, 10.246, 2.55], [1.281, 0.461, 1.205], [4.04, 2.125, 3.736], [1.149, 0.532, 4.573], [4.191, 9.207, 5.271], [6.461, 7.305, 3.485], [4.64, 9.435, 8.684], [1.178, 0.573, 8.403], [8.686, 2.634, 10.135], [9.09, 5.386, 8.386], [6.743, 6.99, 0.024], [1.244, 7.838, 9.236], [6.771, 3.506, 6.954], [6.522, 7.459, 7.065], [3.616, 5.14, 1.277], [3.971, 8.43, 1.222], [1.19, 3.741, 3.273], [3.853, 1.909, 7.224], [6.67, 4.226, 2.616], [8.961, 1.932, 2.762], [9.11, 5.646, 4.638], [1.578, 5.733, 6.355], [1.606, 7.571, 3.461], [9.068, 9.148, 2.992], [7.08, 0.434, 5.749], [4.161, 5.442, 8.226], [9.782, 8.56, 6.52], [9.667, 6.306, 1.319]], "O": [[6.317, 8.185, 1.631], [2.816, 6.528, 4.858], [3.111, 4.07, 3.721], [10.205, 2.195, 1.077], [0.341, 9.841, 10.058], [0.43, 4.595, 7.834], [5.072, 3.471, 8.245], [8.148, 2.035, 6.336], [2.102, 1.432, 10.17], [2.813, 6.864, 2.066], [8.046, 10.321, 1.638], [9.539, 4.623, 10.275], [0.542, 4.443, 5.18], [7.535, 2.72, 1.403], [7.809, 3.67, 8.65], [8.598, 4.665, 6.446], [10.376, 0.276, 2.736], [5.047, 10.03, 0.524], [9.953, 9.549, 4.764], [6.55, 8.644, 9.099], [4.698, 6.639, 0.128], [2.901, 1.593, 5.32], [3.315, 4.612, 6.516], [5.485, 3.494, 4.287], [8.348, 9.767, 7.209], [8.652, 7.736, 0.252], [5.806, 9.431, 6.685], [0.935, 9.121, 7.637], [3.23, 4.612, 9.79], [2.149, 1.677, 2.848], [4.537, 0.959, 8.836], [2.036, 2.404, 7.861], [2.279, 6.527, 8.073], [7.213, 9.161, 4.088], [5.08, 1.447, 2.184], [7.379, 1.179, 9.701], [0.312, 5.656, 3.006], [0.293, 7.031, 5.315], [2.37, 9.433, 1.897], [2.242, 9.226, 4.586], [7.483, 5.614, 1.324], [7.202, 6.229, 8.632], [8.225, 7.234, 5.952], [5.12, 0.343, 4.477], [7.017, 5.498, 4.285], [10.081, 1.854, 8.822], [7.501, 1.119, 3.834], [8.556, 7.116, 3.175], [10.453, 2.246, 4.219], [5.067, 5.821, 2.874], [0.54, 0.808, 6.438], [5.725, 1.823, 6.394], [3.033, 8.741, 9.749], [5.121, 3.831, 1.27], [5.773, 5.356, 6.639], [5.313, 7.385, 5.231], [9.899, 7.226, 8.181], [0.781, 6.518, 0.124], [0.114, 8.089, 2.201], [3.408, 10.18, 7.08], [8.734, 3.943, 3.331], [1.854, 4.116, 1.415], [4.653, 8.76, 3.203], [4.637, 7.404, 7.865]], "Y": [[10.17, 2.816, 6.538], [5.425, 1.948, 0.041], [1.305, 3.575, 9.795], [8.415, 9.756, 9.635]]}}, "run_times": ["melt and quench on the learned potential PET-MAD-S 1.6, 4 runs (97 to 100 atoms): 3,780 to 7,882 s each on 4 vCPUs (AMD EPYC, Intel Xeon).", "r²SCAN+rVV10 relaxation in VASP, 6 runs (97 to 102 atoms): 290 to 1,684 s each on 16 vCPUs (AMD EPYC, Intel Xeon).", "r²SCAN response to a field in VASP, 4 runs (97 to 102 atoms): 911 to 2,289 s each on 16 vCPUs (AMD EPYC).", "r²SCAN+rVV10 force constants in VASP, 4 runs (97 to 102 atoms): 528 to 783 s each on 16 vCPUs (AMD EPYC, Intel Xeon).", "r²SCAN+rVV10 elastic constants in VASP, 5 runs (97 to 102 atoms): 756 to 1,133 s each on 16 vCPUs (AMD EPYC).", "HSE06 levels in VASP, 4 runs (97 to 102 atoms): 254 to 394 s each on 16 vCPUs (AMD EPYC, Intel Xeon).", "r²SCAN optical spectrum in VASP, 4 runs (97 to 102 atoms): 662 to 946 s each on 16 vCPUs (AMD EPYC, Intel Xeon).", "melt and quench on the learned potential PET-MAD-S 1.6 (with VASP's single points, to correct its pressure), 2 runs (97 to 102 atoms): 3,933 to 6,310 s each on 4 vCPUs (Intel Xeon).", "r²SCAN+rVV10 elastic constants in VASP, with no result: 976 s on 16 vCPUs (AMD EPYC)."]}